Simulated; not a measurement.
{"formula": "Mg5Pd10Si16", "space_group": "F-43m", "property": "surface energy and work function", "of": {"face": "(1 0 0)", "termination": "Pd, with 4 Si at 1.01 Å beneath it as cut"}, "method": {"name": "r²SCAN on a slab", "program": "dft", "known_error": "In our r²SCAN tests, work functions were 0.2 eV too low on average and up to 0.7 (37 faces of 16 crystals), and five elements' mean surface energies within 21% of measurement; compounds' are untested."}, "notes": ["The surface stress is rough: in our test on one face of a metal, it went from 0.8 to 1.9 N/m with the mesh and the thickness.", "The cut isn't flat, but goes round some atoms.", "The slab is bare and stoichiometric. A learned potential (PET-OMat) chose its cut and starting positions, from which r²SCAN relaxed it. A reconstruction may have been missed, and no other thickness was tried."], "structure": {"cell": {"a": 12.579}, "sites": [["Mg", "4a", 0, 0, 0], ["Mg", "16e", 0.3464, 0.3464, 0.3464], ["Pd", "16e", 0.1271, 0.1271, 0.1271], ["Pd", "24f", 0.2637, 0, 0], ["Si", "16e", 0.5717, 0.5717, 0.5717], ["Si", "48h", 0.1838, 0.1838, 0.955]], "relaxed_in": "r²SCAN", "starting_structure": "a measured one from the Crystallography Open Database", "slab": {"atoms": 62, "thickness_A": 12.6, "surface_cell": {"a": 8.89, "b": 8.89, "gamma": 90.0}}}, "values": {"surface_energy_J_per_m2": 1.49, "work_function_eV": 4.38, "tensile_surface_stress_averaged_over_directions_N_per_m": 1.0, "outer_atoms_move_out_from_slab_middle_A": {"Pd": -0.35}}, "ground_state": {"method": "r²SCAN", "program": "dft", "energy_above_hull_meV_per_atom": 3, "magnetic_order": "none"}, "notes_on_the_results": {"notes": ["The cut breaks 10.1 Mg–Pd (2.80 to 2.92 Å), 5.1 Pd–Si (2.43 Å) and 5.1 Si–Si (2.36 Å) bonds per nm², besides 10.1 Mg–Si (3.25 Å) and 5.1 Mg–Mg (3.43 Å) contacts, for the two new faces together.", "Another cut of this face gives 1.24 J/m², as the mean of its two sides."]}, "run_times": {"this_property": ["The learned potential PET-OMat, first guess at the structure, which DFT may not use (31 atoms): 7 s on 4 vCPUs (Intel Xeon).", "The learned potential PET-OMat, screening and relaxations of candidate slabs, 4 runs: from 49 s (at most 112 atoms, 1 face) to 4.6 min (at most 200 atoms, 4 faces) on 16 vCPUs, summing to 9.2 min.", "r²SCAN relaxation in a fixed cell, 5 runs (cell with vacuum): from 60 s (62 atoms, 25 k-points, 6 steps) to 4.8 min (93 atoms, 15 k-points, 6 steps) on 16 vCPUs, summing to 13 min.", "r²SCAN single point, 4 runs: from 3.3 min (62 atoms, 49 k-points, cell with vacuum) to 11 min (31 atoms, 539 k-points) on 4 vCPUs (Intel Xeon), summing to 27 min.", "r²SCAN single point, 4 runs (cell with vacuum): from 54 s (62 atoms, 49 k-points) to 4.3 min (93 atoms, 35 k-points) on 16 vCPUs (Intel Xeon), summing to 11 min.", "Together these used 11 vCPU-hours.", "These runs were for 5 cuts of its faces together."]}}